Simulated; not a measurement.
{"formula": "GaSnCl3", "space_group": "R-3", "property": "refractive index and optical absorption", "method": {"name": "r²SCAN+rVV10 by independent particles, moved to HSE06's gap, without excitons, local fields, phonons or spin–orbit coupling", "program": "dft", "known_error": "In our tests on 54 crystals with direct gaps over 1.2 eV, it missed the refractive index measured below the gap by 3% on average, while Abbe numbers were about a quarter too high, and absorption near the edge was often only half the measured."}, "notes": ["Local fields would lower the index and the absorption most for light polarised perpendicular to its layers. In our tests on four layered semiconductors, that index less the one within the layers was 0.2 to 0.6 too high, so a large birefringence may be half the real one, and a small one many times too small or of the wrong sign.", "The onsets share the error of HSE06's gap. In our tests on 31 oxides and halides of Zn, Cd, Ga, In, Ge, Sn or Sb, HSE06's gap was nearly always narrower than the measured one, by 0.55 eV on average.", "If this is a halide perovskite, its gap with the coupling is far too narrow: in our tests by 0.5 eV with germanium, and in static cubic cells by 1.1 to 2.1 with tin and 1.5 with lead.", "Coordinates of k are in the reciprocal axes of the conventional cell.", "The remaining notes are on the crystal's structure and ground state.", "The gap of a halide in r²SCAN+rVV10 is typically 25 to 35% too narrow, by our tests."], "caution": "The crystal's structure or ground state is in some doubt; see the notes after the results.", "values": {"refractive_index_at_long_wavelengths": 2.13, "electronic_permittivity": 4.56, "refractive_index_at_589_nm": 2.23, "refractive_index_at_589_nm_by_polarisation": {"across c": 2.21, "along c": 2.28}, "birefringence_at_long_wavelengths": 0.046, "birefringence_at_589_nm": 0.068, "abbe_number": 16, "onset_of_direct_absorption_at_1_per_μm_eV": 3.92, "onset_above_band_gap_eV": 0.15, "onset_of_direct_absorption_at_10_per_μm_eV": 4.21, "direct_absorption_at_589_nm_per_μm": 0, "efficiency_of_an_ideal_solar_cell_0.5_μm_thick_by_direct_absorption_percent": 0.1}, "structure": {"cell": {"a": 8.015, "c": 15.082}, "sites": [["Ga", "6c", 0, 0, 0.1135], ["Sn", "6c", 0, 0, 0.3606], ["Cl", "18f", 0.0008, 0.2509, 0.7498]], "relaxed_in": "r²SCAN+rVV10", "starting_structure": "a guess, made by putting other elements into another crystal's structure, and relaxing or resizing it with learned potentials"}, "ground_state": {"method": "r²SCAN+rVV10", "program": "dft", "energy_above_hull_meV_per_atom": 109, "magnetic_order": "none"}, "notes_on_the_results": {"notes": ["Every transition is moved up by 0.52 eV, which makes the least direct gap 3.91 eV, as in HSE06. The band gap in HSE06 is 3.77 eV, and without phonons nothing is absorbed between the two.", "The transition across r²SCAN+rVV10's least direct gap, at a point near k = (0.55, −0.54, 0.55), is weak: its Kane energy 2|p|²/m is 0.29 eV, as a mean over polarisations (0.21 across c and 0.44 along c). The first transition at that point whose mean Kane energy is 1 eV or more lies 0.51 eV higher.", "The polarisations' onsets lie close together: their spread, from where one reaches 1 per μm to where all do, is 0.02 eV.", "Up to 11 eV, the mean ε₂, smoothed by 0.1 eV, has a peak of 8.9 at 6.3 eV.", "The remaining notes are on the crystal's structure and ground state.", "The crystal's relaxation moved far from the starting structure."]}, "run_times": {"this_property": ["HSE06 single point with band energies (10 atoms, 3×3×3 k-mesh, bands at 7 k-points): 25 s on 16 vCPUs (AMD EPYC).", "r²SCAN+rVV10 single point with independent-particle optics (10 atoms, 4×4×4 k-mesh, 99 bands, k·p interpolation between the k-points): 48 s on 4 vCPUs (Intel Xeon).", "r²SCAN+rVV10 single point with independent-particle optics (10 atoms, 4×4×4 k-mesh, 1 k-point for the optics, 22 empty bands): 22 s on 4 vCPUs (Intel Xeon).", "Together these used 11 vCPU-minutes."]}}